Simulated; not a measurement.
{"formula": "SnTaS2", "space_group": "P6_3/mmc", "property": "Seebeck coefficient against doping and temperature", "of": {"carriers": "electrons"}, "method": {"name": "Boltzmann equation at a constant relaxation time, on HSE06's bands with spin–orbit coupling, as our own script fitted them to its levels and r²SCAN's", "program": "The DFT code and BoltzTraP2 26.3.1", "known_error": "In our tests on five undoped semimetals at 300 K, it had the wrong sign in two, and missed the measured coefficients by 8 to 79 μV/K, while it gave another, Fe₂VAl, a false gap of about 1 eV. In later tests with the DFT code on ScAs and WSi₂, whose bands overlap by over 1 eV, it had the right signs, and missed their small coefficients by up to 7 μV/K. Our only test on a doped crystal whose bands overlap by over 0.1 eV in r²SCAN was Cu₃SbSe₄, which is really a semiconductor, and there it missed measured coefficients by up to 370 μV/K."}, "notes": ["Each mass is that of one parabolic band with as many electrons and the same conductivity or Seebeck coefficient. Those are of the electrons alone, and count the undoped crystal's own among them. The Seebeck mass is null where no such band was found.", "The values without an axis are for grains of all orientations side by side.", "While one sign of carrier conducts, the coefficient depends on how the relaxation time changes with energy, and not on its length. The second set of values has scattering in proportion to the density of states, which in doped crystals missed measurements by more, nearly always falling short, and sometimes had the wrong sign. Among undoped semimetals it had the measured sign in CoSi, NbP, NbAs, TaAs and ScAs, but on r²SCAN's bands not in Fe₂VAl.", "Doping only moves the Fermi level in the static crystal's bands, which is crude at 10²¹ per cm³. Phonon drag and polarons are left out, and whether the crystal can be so doped or so heated isn't calculated."], "caution": "Some of these results are doubtful; see the notes after them.", "structure": {"cell": {"a": 3.328, "c": 17.516}, "sites": [["Sn", "2a", 0, 0, 0], ["Ta", "2c", "1/3", "2/3", 0.25], ["S", "4e", 0, 0, 0.1615]], "relaxed_in": "r²SCAN", "starting_structure": "a measured one from the Crystallography Open Database"}, "values": {"seebeck_coefficient_microvolt_per_K": null}, "ground_state": {"method": "r²SCAN", "program": "dft", "energy_above_hull_meV_per_atom": 2, "magnetic_order": "none"}, "notes_on_the_results": {"notes": ["The interpolation puts a band edge 66 meV beyond every calculated level, which is more than our check allows. So the figures are only a guide, and aren't counted as this crystal's values.", "The bands are r²SCAN's, corrected by a fit to HSE06's own levels at 52 k-points. Near the edges the fit misses a point that is left out of it by about 4 meV, on average.", "The bands have an overlap of 4.15 eV, against an overlap of 3.80 eV in r²SCAN with spin–orbit coupling. A narrow gap or an overlap can change much with the method, and these results with it. HSE06 was made self-consistent on a thin k-mesh, which can widen a narrow gap by about 0.05 eV.", "Within 0.3 eV of their bottom, the conduction bands have minima at H (2 valleys). Valleys with a barrier of under 15 meV between them count as one.", "BoltzTraP2 interpolated the bands from 699 k-points that symmetry leaves distinct, and misses further points in and around the overlap by about 6 meV.", "If the real crystal has a gap, even HSE06 may leave it too narrow or closed, since the structure was relaxed without one, which can move the bonds that set it.", "The undoped crystal's own electrons and holes change the coefficient by 10 μV/K or more up to 10²¹ per cm³ at 300 K, up to 10²¹ at 600 K and up to 10²¹ at 900 K, and the second set's often at heavier doping and lower temperature too. Those values, of which some even have their sign reversed, hang on the overlap, and on giving electrons and holes the same relaxation time.", "The undoped values hang on the overlap, and the coefficient above all on the assumption that electrons and holes have the same relaxation time. At 300 K the two sets disagree even in its sign, so the bands alone don't settle it.", "The highest power factor is sought among the dopings of 10¹⁷ to 10²¹ per cm³ that give the coefficient the carriers' own sign, and leave the Fermi level within 0.5 eV of the overlap. At 300, 600 and 900 K it is still rising at one of those limits. At 300, 600 and 900 K its coefficient is under 100 μV/K in size, so the carriers' own conduction of heat would leave a poor thermoelectric.", "The remaining notes are on the crystal's structure and ground state.", "Spin–orbit coupling takes the ground state's density of states at the Fermi level from 0.25 to 0.31 per eV per atom."]}, "run_times": {"this_property": ["r²SCAN+SOC single point with band energies, 10 runs (8 atoms, 441 k-points): from 9 s (bands at 10 k-points) to 31 s (bands at 125 k-points) on 16 vCPUs (AMD EPYC), summing to 3.1 min.", "Gaussian-process model of a hybrid's correction to the bands, 3 runs: 1 s each on 4 vCPUs, summing to 3 s.", "HSE06+SOC single point with band energies, 2 runs (8 atoms, 27 k-points, light settings): 6.0 min (bands at 20 k-points) and 8.8 min (bands at 26 k-points) on 16 vCPUs (AMD EPYC).", "BoltzTraP2, band interpolation and Boltzmann transport (8 atoms, 18 bands, 699 irreducible k-points): 78 s on 4 vCPUs (Intel Xeon).", "BoltzTraP2, band interpolation and search for valleys (8 atoms, 18 bands, 699 irreducible k-points): 51 s on 4 vCPUs (Intel Xeon).", "Together these used 4.9 vCPU-hours."]}}